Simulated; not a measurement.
{"formula": "Y5Co2Ag", "space_group": "I4/mcm", "property": "magnetic ordering temperature, exchange couplings and magnons", "method": {"name": "r²SCAN linear response, with a classical Monte Carlo", "program": "The DFT code and UppASD 6.0.2"}, "notes": ["The spins are turned slightly, with all the electrons free to relax, and the energy is mapped on E = −Σ J e·e over pairs of unit vectors, so a positive J favours parallel spins.", "The model leaves out anisotropy, which can hold a collinear order against a small gain.", "The Curie–Weiss temperature is much rougher than an ordering temperature, and can have the wrong sign where couplings compete.", "A coupling's neighbours are the number of such pairs that an atom of its first site has, on average.", "An element's sites are numbered as they come in the structure.", "The remaining notes are on the crystal's structure and ground state.", "r²SCAN puts the magnetic metals Cr, Fe and Co too low in energy beside many of their compounds, so one that has been made can seem unstable, most of all where that element is among its competing phases.", "r²SCAN can give a metal moments that are too large, or that the real one lacks, and can choose the wrong order."], "caution": "Some of these results are doubtful; see the notes after them.", "structure": {"cell": {"a": 7.684, "c": 13.015}, "sites": [["Y", "4c", 0, 0, 0], ["Y", "16l", 0.1585, 0.6585, 0.1355], ["Co", "8h", 0.3644, 0.8644, 0], ["Ag", "4a", 0, 0, 0.25]], "relaxed_in": "r²SCAN", "starting_structure": "a calculated one from the Alexandria database"}, "values": {"curie_temperature_K": null, "mean_field_temperature_K": null, "curie_weiss_temperature_K": 109, "model_keeps_the_order": false, "magnon_bandwidth_meV": null, "mean_spins_by_hirshfeld_partitioning_μB": {"Co": 0.86}, "chief_couplings": [{"pair": "Co–Co", "distance_Å": 2.95, "neighbours": 1, "J_meV": 22.0}, {"pair": "Co–Co", "distance_Å": 5.97, "neighbours": 2, "J_meV": -3.5}, {"pair": "Co–Co", "distance_Å": 6.83, "neighbours": 4, "J_meV": 2.4}, {"pair": "Co–Co", "distance_Å": 6.97, "neighbours": 2, "J_meV": -0.7}, {"pair": "Co–Co", "distance_Å": 7.68, "neighbours": 4, "J_meV": -1.0}, {"pair": "Co–Co", "distance_Å": 7.92, "neighbours": 1, "J_meV": -1.6}, {"pair": "Co–Co", "distance_Å": 8.48, "neighbours": 8, "J_meV": 0.36}]}, "ground_state": {"method": "r²SCAN", "program": "dft", "energy_above_hull_meV_per_atom": 43, "magnetic_order": "ferrimagnetic"}, "notes_on_the_results": {"notes": ["In this calculation it is a metal. The moments on Y1 (0.36 μB) and Y2 (0.33 μB) count as induced, and not as spins. Induced moments are by Hirshfeld's partitioning. The spins of Co are given the atoms' own moments, by Hirshfeld's partitioning, since the DFT code's figure for the moment that turns with each is much smaller, or of the other sign. The magnons depend on that choice, and are rough.", "All of one atom's couplings add up to: Co +28.2 meV. The model fades them out between 12 and 24 Å, and each sum is of the faded ones, though the chief couplings are given whole.", "Cooled in UppASD, the model ends in a spiral with a period of about 13 Å, 3.7 meV per spin below this order. That gain is 21.0% of the cooled state's energy. In that state the Co–Co pairs at 5.97 Å that are parallel in this order have a mean cosine of −0.90, and the Co–Co pairs at 7.68 Å that are parallel in this order have a mean cosine of −0.90.", "In a classical Monte Carlo (UppASD) the cooled state orders at 47 K, against 138 K in mean field. Since that state isn't the collinear order that was calculated, neither of its temperatures is given as a value. Couplings from small turns may not hold so far from the calculated order, so they suggest only that turning some spins would lower it. Moments this small change their size as they turn, which the model leaves out, so the temperatures may be wrong by a factor of two or more.", "The response is on a k-mesh of 245 points, with a smearing of 0.1 eV.", "A metal's distant couplings converge slowly. In our test on 142 metals of up to 16 atoms, by the force theorem, a k-mesh 1.5 times as fine, with the couplings faded out by 36 Å, changed the mean-field temperature by a median 1%. It changed those stiffnesses and magnon speeds that we would give as values by a median 3%, and one in ten by over 14%, and it reversed the order's stability against small turns in 9 of the metals."]}, "run_times": {"this_property": ["r²SCAN single point (16 atoms, 36 k-points, spin-polarised, light settings): 27 s on 4 vCPUs (Intel Xeon).", "r²SCAN single point with exchange couplings (16 atoms, 245 k-points, spin-polarised): 20 min on 16 vCPUs (Intel Xeon).", "UppASD, classical Heisenberg Monte Carlo temperature scan with the model's ground state (4 spins and 1,204 couplings per cell, supercells of some thousands of spins): 5.2 min on 2 vCPUs (AMD EPYC).", "Together these used 5.6 vCPU-hours."]}}